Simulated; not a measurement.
{"formula": "ScTiRh", "space_group": "P4/nmm", "property": "orbital make-up of the electronic states", "method": {"name": "r²SCAN, with Löwdin's projections of the states", "program": "our DFT code", "known_error": "In our tests on 61 crystals, our DFT code and VASP agreed within 0.05 eV on a centre and 1 point on a share nine times in ten, but another choice of orbitals often changes a share by 10 to 60% of itself, and typically moves a centre by 0.1 eV, or by 0.3 for an early metal's d and 0.7 for a metal's p."}, "notes": ["Our DFT code projects the states on free atoms' orbitals, made orthogonal by Löwdin's method, and our own script averages over energy, so counts and shares are approximate.", "A shell's centre is the mean energy of the middle 80% of its filled states, over all its element's atoms, and its marks are the means around their 10% and 90% points. Its count includes its share of the bonds, so a formally empty shell has one too.", "Energies are from the Fermi level, and states are counted down to −12 eV, or −17 for Sc 3d and Ti 3d. A shell may have gaps between its marks, so its centre is a mean and needn't be a level. Weight in a distant band can pull a mark far out, and the centre too.", "Densities of states are of both spins, and are converged to about 5%, except beside narrow peaks and in dips. Those at the Fermi level are averaged over about 0.1 eV, so beside a steep edge they take in its tail.", "The rest of the states lies in shells that aren't named, such as most elements' outer s, or in no orbital, as between the atoms. Most metals' empty p shells aren't projected on, so their neighbours' counts and shares take in part of that weight.", "The d shell of Sc is wide enough to take in part of the neighbours' states, so its weight in the filled states and at the Fermi level can be too high.", "The remaining notes are on the crystal's structure and ground state.", "r²SCAN can give a metal moments that are too large, or that the real one lacks, and can choose the wrong order."], "caution": "The crystal's structure or ground state is in some doubt; see the notes after the results.", "structure": {"origin_choice": 2, "cell": {"a": 3.133, "c": 10.463}, "sites": [["Sc", "2c", 0.25, 0.25, 0.1122], ["Ti", "2c", 0.25, 0.25, 0.4169], ["Rh", "2c", 0.25, 0.25, 0.7262]], "relaxed_in": "r²SCAN", "starting_structure": "a calculated one from the Alexandria database"}, "values": {"filled_shells": {"Sc 3d": {"electrons_per_atom": 1.9, "centre_eV": -1.69, "lower_mark_eV": -3.8, "upper_mark_eV": -0.3}, "Ti 3d": {"electrons_per_atom": 2.8, "centre_eV": -1.62, "lower_mark_eV": -3.9, "upper_mark_eV": -0.3}, "Rh 4d": {"electrons_per_atom": 8.4, "centre_eV": -3.17, "lower_mark_eV": -4.2, "upper_mark_eV": -1.9}}, "states_at_the_fermi_level_per_eV_per_atom": 0.54, "mean_states_per_eV_per_atom_in_ranges_from_the_fermi_level": {"−1.5 to 0 eV": 0.84, "−0.3 to 0 eV": 0.84, "0 to 0.3 eV": 0.54, "0 to 1.5 eV": 1.11}, "shares_at_the_fermi_level_percent": {"Ti 3d": 42, "Sc 3d": 25, "Rh 4d": 14, "the rest": 19}, "states_at_the_fermi_level_per_eV_per_atom_of_its_element": {"Sc 3d": 0.4, "Ti 3d": 0.69, "Rh 4d": 0.23}}, "ground_state": {"method": "r²SCAN", "program": "our DFT code", "energy_above_hull_meV_per_atom": 80, "magnetic_order": "ferromagnetic", "kind_of_order_is_decided_in_this_method": false}, "notes_on_the_results": {"notes": ["Within 1.5 eV of the Fermi level the density of states, per eV and atom and averaged over about 0.1 eV, is highest (2.09) at +1.35 eV. Within 1.5 eV of the Fermi level it is lowest (0.49) at +0.10 eV.", "The remaining notes are on the crystal's structure and ground state.", "The magnetic order is undecided, since a rougher run with opposed spins, which are slight within the atomic spheres, ended near or below parallel spins and wasn't followed up."]}, "run_times": {"this_property": ["Our DFT code, r²SCAN single point with density of states (6 atoms, 484 k-points, 3,087-point k-mesh for the density of states, spin-polarised): 28 s on 16 vCPUs (Intel Xeon)."]}}